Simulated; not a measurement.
{"formula": "AgCuVO4", "space_group": "I-4", "property": "orbital make-up of the electronic states", "method": {"name": "r²SCAN+U (U = 3 eV on Cu and 1 eV on V), with Löwdin's projections of the states", "program": "our DFT code", "known_error": "In our tests on eleven compounds of Cr to Ni, VASP's U, which acts on other orbitals than our DFT code's, gave the d states 1 to 9 points more of the valence edge, in one made the lowest empty state another band's, and moved the d states' centre up by up to 0.4 eV and the anion's p down by up to 0.6 in the five where those were compared, while another choice of orbitals often changes a share by 10 to 60% of itself."}, "notes": ["Our DFT code projects the states on free atoms' orbitals, made orthogonal by Löwdin's method, and our own script averages over energy, so counts and shares are approximate.", "A shell's centre is the mean energy of the middle 80% of its filled states, over all its element's atoms, and its marks are the means around their 10% and 90% points. Its count includes its share of the bonds, so a formally empty shell has one too.", "What a shell has below the lowest energy that is counted, as in the 2s bands of N, O and F, is left out, so its count can be short.", "Energies are from the valence-band top, and states are counted down to −12 eV. A shell may have gaps between its marks, so its centre is a mean and needn't be a level. Weight in a distant band can pull a mark far out, and the centre too.", "The U lowers the filled states of the shell that it acts on and raises the empty ones, so these figures depend on its size.", "The shares of the highest filled and the lowest empty state are means over any states that are degenerate with them. Those within 0.3 eV can differ, since a flatter band nearby can outweigh that state.", "The rest of the states lies in shells that aren't named, such as most elements' outer s, or in no orbital, as between the atoms. Most metals' empty p shells aren't projected on, so their neighbours' counts and shares take in part of that weight.", "The remaining notes are on the crystal's structure and ground state.", "In our tests on ten oxides and oxychlorides of divalent Cu, the gap in r²SCAN with a U missed measured ones by 0.4 eV on average, and was from 1.0 too narrow to 0.4 too wide.", "r²SCAN+U can choose the wrong magnetic order, or give one to a crystal that really has none.", "Where Cu is beyond divalent, the gap and the moments can be false: r²SCAN with a U gave both to LaCuO₃, whose films are paramagnetic metals (Wang et al., arXiv:2504.07369, 2025)."], "caution": "The crystal's structure or ground state is in some doubt; see the notes after the results.", "values": {"filled_shells": {"Ag 4d": {"electrons_per_atom": 9.8, "centre_eV": -1.96, "lower_mark_eV": -3.8, "upper_mark_eV": -0.7}, "Cu 3d": {"electrons_per_atom": 9.2, "centre_eV": -4.07, "lower_mark_eV": -5.9, "upper_mark_eV": -2.0}, "V 3d": {"electrons_per_atom": 3.0, "centre_eV": -4.11, "lower_mark_eV": -5.7, "upper_mark_eV": -1.8}, "O 2p": {"electrons_per_atom": 4.9, "centre_eV": -3.4, "lower_mark_eV": -5.5, "upper_mark_eV": -1.1}}, "shares_within_0.3_eV_of_the_valence_band_top_percent": {"Ag 4d": 49, "O 2p": 39, "Cu 3d": 5, "V 3d": 4, "the rest": 3}, "shares_within_0.3_eV_of_the_conduction_band_bottom_percent": {"Cu 3d": 57, "O 2p": 22, "V 3d": 13, "Ag 4d": 2, "the rest": 6}, "shares_of_the_highest_filled_state_percent": {"Ag 4d": 45, "O 2p": 42, "Cu 3d": 7, "V 3d": 3, "the rest": 3}, "shares_of_the_lowest_empty_state_percent": {"Cu 3d": 53, "V 3d": 25, "O 2p": 14, "Ag 4d": 3, "the rest": 5}}, "structure": {"cell": {"a": 5.582, "c": 6.273}, "sites": [["Ag", "2a", 0, 0, 0], ["Cu", "2b", 0, 0, 0.5], ["V", "2c", 0, 0.5, 0.25], ["O", "8g", 0.1479, 0.2945, 0.4069]], "relaxed_in": "r²SCAN+U (U = 3 eV on Cu and 1 eV on V)", "starting_structure": "a calculated one from the Alexandria database"}, "ground_state": {"method": "r²SCAN+U", "program": "our DFT code", "energy_above_hull_meV_per_atom": 62, "magnetic_order": "antiferromagnetic"}, "notes_on_the_results": {"notes": ["The remaining notes are on the crystal's structure and ground state.", "Another structure of this formula, one from the Materials Project in space group Pnma, lies 53 meV per atom below the crystal.", "The electrons with a U may settle in several states, and this is the lowest that a search found in this cell."]}, "run_times": {"this_property": ["Our DFT code, r²SCAN+U single point with density of states (14 atoms, 180 k-points, 900-point k-mesh for the density of states, spin-polarised): 2.2 min on 16 vCPUs (Intel Xeon)."]}}